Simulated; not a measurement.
{"material": "A free film of polar orthorhombic (Pca2₁) ZrO2 with (100) faces, 6 layers of cations thick, at +3% biaxial strain, bare", "series": ["A free film of polar orthorhombic (Pca2₁) ZrO2 with (100) faces, 6 layers of cations thick, bare. What changes is the strain.", "A free film of a compound in the phase polar orthorhombic (Pca2₁) with (100) faces, 6 layers of cations thick, at +3% biaxial strain, bare. What changes is the compound.", "A free film of ZrO2 with faces that come from the fluorite cube's {100}, 6 layers of cations thick, at +3% biaxial strain, bare. What changes is the phase and its face."], "method": "Plane-wave PAW DFT in VASP 6.6.1, with static nuclei and a 600 eV cutoff, on a neutral periodic film of Zr12O24 with 14 Å of vacuum and a dipole correction. It was cut from the crystal's r²SCAN+rVV10 structure (indexed on a cell of 5.273, 5.062 and 5.085 Å at 90.0°, 90.0° and 90.0°), with a face of 5.214 × 5.237 Å at 90.0°. Energies are on a 2×2 k-mesh that is shifted off Γ. Levels are on a 2×2 one with Γ, which can miss a band's edge, and so are HSE06's energies, as differences from r²SCAN+rVV10's. One-shot HSE06 is HSE06's energy and levels on r²SCAN+rVV10's orbitals, without self-consistency. There is no vibrational energy, substrate or electrode. The learned potential PET-MAD, with an electrostatic term of ours, relaxed 201 arrangements of a face on 1 cut between the layers of cations, with the inside held, and then 42 whole films. It also relaxed 15 starts made from the forms that like films take at another thickness or strain, in a smaller cell or in a like compound. With steps from PET-MAD, r²SCAN+rVV10 relaxed 6 structures, and this is the lowest that keeps the phase. The others ended -1.00, -1.01, -1.05, -1.05 and -1.48 eV from it. One that only DFT keeps may have little or no barrier against leaving its phase. No larger cell was searched, and no other phase unless this film or a like one fell into it. Every atom was free, with no symmetry. The other functionals' values are single points on that structure and on its crystal's. By our own marks, a film keeps its phase if at most a twentieth of its middle layers' bonds break, as few are new, and as vectors they lie within 0.35 Å of the crystal's on average. A bond that moves by over 1.2 Å counts as broken.", "known_errors": ["r²SCAN+rVV10's bare surface energies, as means over Wulff shapes, against 17 measured on oxides, nearly all by calorimetry on powders: 28% off on average (our mark is 25%), and 7 are too large in size; the changes between them are 79% off (mark 50%), and 37 of 49 go the right way. This missed our marks. The measurements disagree too: monoclinic ZrO2 has 3.45 J/m² by its heat of solution (Radha et al., 2009), and 1.93 by that of adsorbing water (Drazin and Castro, 2015).", "r²SCAN+rVV10's shifts of the outer atoms, against 18 from diffraction on TiO2, Al2O3, MgO and ZnO: 64% off on average (our mark is 40%), and 12 are too large in size; 16 of 18 have the right sign. This missed our marks.", "The crystals' ionisation energies in HSE06, one-shot or self-consistent, against 9 from photoemission on oxides and GaN: 7% off on average (our mark is 10%), and 3 are too large in size; the changes between them are 71% off (mark 50%), and 24 of 27 go the right way. This missed our marks.", "A search with twice the effort, from another seed, found a lower form, by over 0.02 J/m², in 0 of 40 bare films that keep their phase. The largest gain was 0.00 J/m², or 0% of their mean surface energy.", "The records give the forms so found, but a film with no such start may have missed as much.", "In PBEsol, Quantum ESPRESSO's energies for each area differ from VASP's by 1.1% on average, in 82 of our bare films.", "On average over the 319 of our bare ZrO2 films that had both, one-shot HSE06 differs from self-consistent HSE06 by 0.2% in the energy for each area, +0.05 eV (+0.6%) in the ionisation energy and +0.12 eV (+2.4%) in the gap."], "doubts": ["Some of these results are doubtful; see the notes after them."], "thickness_at_the_crystal's_density_nm": 1.55, "r²SCAN+rVV10_phase": "Of the 42 bonds that its middle has as cut, it has broken 0, and it has made 0 new. As vectors they lie 0.15 Å from the crystal's. The coordination there is 6.4. So it keeps its phase. It is only metastable, as another film that was found lies 1.48 eV a cell (123 meV per cation) lower in r²SCAN+rVV10, at the same lattice. Of the 42 bonds that that one's middle has as cut, it has broken 9, and it has made 6 new. As vectors they lie 0.83 Å from the crystal's. The coordination there is 6.5. So it has left its phase, as it was cut. Of the compound's crystals that we calculated, each turned and strained to fit, the nearest to its middle is monoclinic (P2₁/c), with the atoms a root-mean-square 0.15 Å off, and the next is non-polar orthorhombic (Pbcn), at 0.31 Å.", "energies": {"about": "The film's energy over that of its crystal under the same strain, for the area of its two faces, so it's their mean.", "surface_energy_J_per_m2": {"r²SCAN+rVV10": 1.899, "r²SCAN": 1.639, "PBEsol": 1.525, "LDA": 1.777, "one-shot HSE06": 1.455, "HSE06": 1.455, "spread_as_percent_of_the_main_value": 23}, "the_compound's_usual_phase": "monoclinic (P2₁/c)", "the_film's_energy_over_that_phase's_crystal_meV_per_cation": {"r²SCAN+rVV10": 655.8, "r²SCAN": 585.6, "PBEsol": 576.6, "LDA": 674.2, "one-shot HSE06": 567.8, "HSE06": 567.3}, "its_own_crystal's_part_of_that_meV_per_cation": {"r²SCAN+rVV10": 116.4, "r²SCAN": 120.0, "PBEsol": 143.3, "LDA": 169.5, "one-shot HSE06": 154.4, "HSE06": 153.9}}, "r²SCAN+rVV10_stress": {"about": "The film's stress beyond its crystal's, as the mean of its two faces. It's positive where a face would shrink, and x is along the cell's first axis.", "surface_stress_N_per_m": {"xx": -3.04, "yy": -3.49, "xy": -0.83}, "the_crystal's_own_GPa": {"xx": 12.61, "yy": 12.97, "xy": 0.01}}, "r²SCAN+rVV10_polarisation": {"cations'_mean_shift_against_the_anions_along_x_y_and_the_normal_A": {"in_the_crystal": [0.0, -0.269, 0.0], "in_the_film's_middle": [0.016, -0.208, 0.005]}, "about_that_shift": "The film's is the crystal's, plus the mean change in each middle cation's offset from the centre of the 8 anions that are its nearest in the unstrained crystal.", "that_shift_in_the_middle_along_the_crystal's_as_percent_of_it": 77}, "levels_eV": {"the_top's_vacuum_over_the_bottom's": {"r²SCAN+rVV10": -0.16, "r²SCAN": -0.16, "PBEsol": -0.17, "LDA": -0.16, "HSE06": -0.14}, "about_the_edges": "Against the vacuum beside each face. The film's own edges are its last filled and first empty levels, wherever in the film they lie. The crystal's edges are those of the bulk, placed by the mean potential at the middle layers' cations, so they leave out surface states and confinement.", "the_film's_own_edges": {"r²SCAN+rVV10": {"top": {"ionisation_energy": 7.18, "electron_affinity": 3.27}, "bottom": {"ionisation_energy": 7.33, "electron_affinity": 3.42}, "gap": 3.91}, "one-shot HSE06": {"top": {"ionisation_energy": 7.95, "electron_affinity": 2.8}, "bottom": {"ionisation_energy": 8.1, "electron_affinity": 2.95}, "gap": 5.15}, "HSE06": {"top": {"ionisation_energy": 7.9, "electron_affinity": 2.9}, "bottom": {"ionisation_energy": 8.05, "electron_affinity": 3.04}, "gap": 5.0}}, "the_crystal's_edges": {"r²SCAN+rVV10": {"top": {"ionisation_energy": 7.39, "electron_affinity": 3.23}, "bottom": {"ionisation_energy": 7.54, "electron_affinity": 3.38}, "gap": 4.16}, "one-shot HSE06": {"top": {"ionisation_energy": 8.14, "electron_affinity": 2.76}, "bottom": {"ionisation_energy": 8.29, "electron_affinity": 2.91}, "gap": 5.38}, "HSE06": {"top": {"ionisation_energy": 8.14, "electron_affinity": 2.86}, "bottom": {"ionisation_energy": 8.28, "electron_affinity": 3.0}, "gap": 5.28}}}, "r²SCAN+rVV10_structure": {"about": "Coordinations are Hoppe's effective ones, with their weighted bond lengths. An anion's charge is Bader's, with its hydrogens'. A face's anions are those down to 1.2 Å under its outer layer of cations.", "space_group_within_0.05_A": "P1", "its_cut_leaves_two_like_faces": true, "the_crystal": {"coordination": 6.8, "bond_A": 2.174, "bader_charge_e": 2.69, "anions": ["4 O on 3 cations at 2.14 Å, -1.33 e", "4 O on 4 cations at 2.23 Å, -1.35 e"]}, "layers_of_cations_from_the_top": {"coordination": [4.9, 6.5, 6.5, 6.3, 5.9, 4.8], "bond_A": [2.066, 2.155, 2.168, 2.157, 2.121, 2.056], "bader_charge_e": [2.58, 2.68, 2.69, 2.68, 2.66, 2.6]}, "spacings_between_them_A": [2.601, 2.606, 2.604, 2.592, 2.732], "their_changes_from_the_crystal's_percent": [0.6, 0.8, 0.8, 0.3, 5.7], "each_face's_anions_and_any_foreign_ones_inside": {"top": ["2 O on 2 cations at 1.98 Å, -1.22 e", "1 O on 3 cations at 2.16 Å, -1.36 e"], "bottom": ["2 O on 2 cations at 2.04 Å, -1.28 e", "2 O on 3 cations at 2.10 Å, -1.33 e"]}, "cell_A": [[5.214, 0.0, 0.0], [0.0, 5.237, 0.0], [0.0, 0.0, 29.2]], "fractional_positions": {"O": "0.4187 0.1731 0.7598; 0.2473 0.6888 0.7506; 0.8751 0.1365 0.7045; 0.4994 0.5756 0.6784; 0.4134 0.0706 0.6708; 0.9997 0.5613 0.6601; 0.0322 0.0941 0.6075; 0.5323 0.5167 0.5918; 0.5114 0.0149 0.5813; 0.0517 0.6012 0.5693; 0.9421 0.0974 0.5173; 0.4603 0.5176 0.5048; 0.4718 0.0146 0.4912; 0.9369 0.5934 0.4808; 0.0341 0.0751 0.4271; 0.5143 0.5122 0.4177; 0.5127 0.0061 0.3993; 0.0403 0.5613 0.3930; 0.0162 0.9949 0.3382; 0.5510 0.4524 0.3317; 0.5848 0.9076 0.3005; 0.0961 0.4212 0.3005; 0.1121 0.8937 0.2446; 0.6195 0.3850 0.2402", "Zr": "0.5624 0.8901 0.7274; 0.2067 0.3738 0.7156; 0.7374 0.2838 0.6401; 0.2663 0.7709 0.6248; 0.2534 0.2659 0.5479; 0.7298 0.7624 0.5385; 0.7368 0.2617 0.4580; 0.2549 0.7583 0.4501; 0.2497 0.2677 0.3668; 0.7356 0.7502 0.3638; 0.8718 0.1359 0.2735; 0.3787 0.6240 0.2699"}}, "notes_on_the_results": {"doubts": ["Any faces with which it leaves its phase are passed over, so its faces needn't be those that it has at other thicknesses.", "No barrier towards the lower film was calculated, so this one may only rest on a shoulder on the way there."]}, "run_times": ["a crystal's r²SCAN+rVV10 relaxation in VASP, with steps from PET-MAD, 11 runs (12 to 24 atoms): 274 to 1,537 s each on 16 vCPUs (AMD EPYC, Intel Xeon).", "a search of the faces with the learned potential PET-MAD, 2 runs (36 atoms): 296 to 317 s each on 16 vCPUs (AMD EPYC).", "a film's r²SCAN+rVV10 relaxation in VASP, with steps from PET-MAD, 10 runs (36 atoms): 563 to 2,327 s each on 16 vCPUs (AMD EPYC).", "relaxations with the learned potential PET-MAD, 3 runs (36 atoms): 46 to 62 s each on 8 vCPUs (AMD EPYC, Intel Xeon).", "a film's single points in VASP, in r²SCAN+rVV10, r²SCAN, PBEsol and the LDA, with Bader's charges by critic2 (36 atoms): 813 s on 16 vCPUs (AMD EPYC).", "a film's one-shot HSE06 single point in VASP, after one in r²SCAN+rVV10 (36 atoms): 487 s on 16 vCPUs (AMD EPYC).", "a film's HSE06 single point in VASP, after one in r²SCAN+rVV10 (36 atoms): 2,804 s on 32 vCPUs (Intel Xeon).", "a crystal's single points in VASP, in r²SCAN+rVV10, r²SCAN, PBEsol and the LDA, with Bader's charges by critic2, 2 runs (12 atoms): 187 to 202 s each on 8 vCPUs (AMD EPYC, Intel Xeon).", "a crystal's one-shot HSE06 single point in VASP, after one in r²SCAN+rVV10, 4 runs (12 atoms): 118 to 197 s each on 8 vCPUs (AMD EPYC, Intel Xeon).", "a crystal's HSE06 single point in VASP, after one in r²SCAN+rVV10, 2 runs (12 atoms): 620 to 756 s each on 16 vCPUs (AMD EPYC).", "a crystal's single points in VASP, in r²SCAN+rVV10, r²SCAN, PBEsol and the LDA, with Bader's charges by critic2, 2 runs (12 atoms): 179 to 240 s each on 16 vCPUs (AMD EPYC).", "a crystal's HSE06 single point in VASP, after one in r²SCAN+rVV10, 2 runs (12 atoms): 1,148 to 1,197 s each on 32 vCPUs (AMD EPYC).", "a crystal's r²SCAN+rVV10 relaxation in VASP, with steps from PET-MAD, 2 runs (12 atoms): 330 to 446 s each on 8 vCPUs (Intel Xeon)."]}